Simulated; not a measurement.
{"formula": "Zr6CS3", "space_group": "P2_1/c", "property": "relaxed structure and formation energy", "method": {"name": "r²SCAN", "program": "dft", "known_error": "On compounds other than oxides and halides in our tests, it missed measured formation enthalpies by 0.06 eV per atom and volumes by 1.6% on average. Its competing phases and elements may have used any of our builds. Put on one zero, their energies agreed within 0.13 meV per atom in nine of ten, but about one magnetic run in fifty ended in another state."}, "notes": ["A learned potential took the relaxation's first steps, and DFT finished it. No distortion of lower symmetry was looked for, except any that an order of spins or orbitals brings, so the crystal may be unstable against one.", "The hull is built from a list of measured and predicted phases of these elements, in the same method. Most of those were relaxed by a learned potential and then loosely by DFT, which in a few left the potential's cell as it was.", "In our tests the cohesive energies of 22 transition metals missed by 0.4 eV per atom on average, and a compound carries its elements' errors in proportion.", "The states at the Fermi level are averaged over about 0.1 eV.", "A label such as Zr1 counts that element's sites, in the structure's order.", "Our list of phases has no other structure of this formula, so none was compared."], "structure": {"cell": {"a": 6.067, "b": 6.599, "c": 10.561, "beta": 123.48}, "sites": [["Zr", "4e", 0.0859, 0.195, 0.4351], ["Zr", "4e", 0.2518, 0.6612, 0.4259], ["Zr", "4e", 0.3986, 0.0237, 0.2332], ["C", "2a", 0, 0, 0], ["S", "2d", 0.5, 0, 0.5], ["S", "4e", 0.1822, 0.125, 0.7373]], "relaxed_in": "r²SCAN", "before_relaxation": {"source": "a calculated one from the Alexandria database", "space_group": "P2_1/c", "cell": {"a": 6.092, "b": 6.613, "c": 10.598, "beta": 123.41}, "sites": [["Zr", "4e", 0.0864, 0.1941, 0.4347], ["Zr", "4e", 0.2495, 0.6617, 0.4251], ["Zr", "4e", 0.3967, 0.0238, 0.233], ["C", "2a", 0, 0, 0], ["S", "2d", 0.5, 0, 0.5], ["S", "4e", 0.1841, 0.1241, 0.7379]]}}, "values": {"formation_energy_eV_per_atom": -1.283, "energy_above_hull_meV_per_atom": 87, "cohesive_energy_eV_per_atom": 6.35, "band_gap_eV": 0.0, "states_at_fermi_level_per_eV_per_atom": 0.55, "unenhanced_sommerfeld_coefficient_mJ_per_K2_per_mol_of_atoms": 1.29, "density_g_per_cm3": 6.17, "volume_Å3_per_atom": 17.64, "magnetic_order": "none", "dimensions_of_bonding": 3, "is_polar": false, "nearest_neighbours_Å": {"Zr–C": 2.28, "Zr–S": 2.54}, "neighbours": {"Zr1": "1 C at 2.28 Å, 4 S at 2.56 to 2.95 Å and 11 Zr at 3.19 to 3.73 Å", "Zr2": "1 C at 2.32 Å, 4 S (3 at 2.56 to 2.62 and 1 at 3.32 Å) and 11 Zr at 3.10 to 3.68 Å", "Zr3": "1 C at 2.32 Å, 3 S (1 at 2.54, 1 at 2.58 and 1 at 2.68 Å) and 12 Zr at 3.10 to 3.73 Å", "C": "6 Zr (2 at 2.28 and 4 at 2.32 Å)", "S1": "6 Zr (2 at 2.54 and 4 at 2.56 Å)", "S2": "8 Zr (7 at 2.58 to 2.95 and 1 at 3.32 Å)"}, "lowest_mixture_of_other_formulas": [{"formula": "Zr2S", "space_group": "Pnnm", "share_of_atoms": 0.6, "formation_energy_eV_per_atom": -1.25, "structure_is_from": "the Materials Project"}, {"formula": "Zr2CS", "space_group": "P6_3/mmc", "share_of_atoms": 0.4, "formation_energy_eV_per_atom": -1.552, "structure_is_from": "the Materials Project"}], "energy_above_that_mixture_meV_per_atom": 87}, "notes_on_the_results": {"notes": ["Through their 1 C and 4 S, Zr1 and Zr2 each share edges with 9 Zr, and corners with 13 Zr (Zr–C/S–Zr 84 to 180°). Through its 1 C and 3 S, Zr3 shares edges with 6 Zr, and corners with 12 Zr (Zr–C/S–Zr 83 to 180°).", "The formation energy is relative to ω-Zr (lower in r²SCAN than its usual form), graphite and orthorhombic S₈.", "No lower state came from starting with parallel or opposed spins."]}, "run_times": {"relaxation_and_ground_state": ["The learned potential PET-MAD, first guess at the structure, which DFT may not use (20 atoms): 15 s on 4 vCPUs (AMD EPYC).", "r²SCAN single point (20 atoms, 24 k-points, spin-polarised): 28 s on 4 vCPUs (AMD EPYC).", "r²SCAN single point, 14 runs (20 atoms): from 14 s to 44 s (both of those: 96 k-points, spin-polarised, light settings) on 16 vCPUs, summing to 5.9 min.", "r²SCAN relaxation (20 atoms, 120 k-points, 6 steps): 27 s on 16 vCPUs (Intel Xeon).", "r²SCAN single point with band energies (20 atoms, 126 k-points, bands at 209 k-points): 52 s on 16 vCPUs (Intel Xeon).", "Together these used 2.0 vCPU-hours."]}}